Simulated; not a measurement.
{"formula": "CaLa2YFe", "space_group": "P4/mmm", "property": "magnetic ground state among collinear orders", "method": {"name": "r²SCAN", "program": "dft", "known_error": "On metals of V to Ni other than oxides and halides in our tests, it told rightly whether a magnet has a net moment or is an antiferromagnet in 82 of 96, made strong magnets' net moments 14% too large on average, and gave moments to 13 of 22 that have no magnetic order. Its competing phases and elements may have used any of our builds. Put on one zero, their energies agreed within 0.13 meV per atom in nine of ten, but about one magnetic run in fifty ended in another state."}, "notes": ["The moments are spins alone, and a site's is that within a sphere whose radius is about 0.4 of its atom's shortest bond.", "r²SCAN puts the magnetic metals Cr, Fe and Co too low in energy beside many of their compounds, so one that has been made can seem unstable, most of all where that element is among its competing phases.", "Plain r²SCAN's moments in the antiferromagnetic metals that we tested were about right where the measured ones are large, but 1 to 2 μB too high where those are about 2 μB or less. Plain r²SCAN also gives moments, small or large, to many metals that have no magnetic order."], "caution": "Some of these results are doubtful; see the notes after them.", "structure": {"cell": {"a": 5.443, "c": 5.681}, "sites": [["Ca", "1a", 0, 0, 0], ["La", "2e", 0, 0.5, 0.5], ["Y", "1c", 0.5, 0.5, 0], ["Fe", "1d", 0.5, 0.5, 0.5]], "relaxed_in": "r²SCAN", "starting_structure": "a calculated one from the Alexandria database"}, "values": {"magnetic_order": "antiferromagnetic", "kind_of_order_is_decided_in_this_method": true, "net_moment_μB_per_formula_unit": 0.0, "site_moments_μB": {"Y": [0.27, -0.27], "Fe": [1.47, -1.47]}, "list_of_orders": [{"order": "the ground state's order (spins opposed in all of the Fe–Fe pairs at 5.37 Å and none at 5.71 Å)", "energy_meV_per_magnetic_atom": -55}, {"order": "spins opposed in all of the Fe–Fe pairs at 5.37 Å and all at 5.71 Å", "energy_meV_per_magnetic_atom": -43}, {"order": "parallel spins (1.2 μB on Fe)", "energy_meV_per_magnetic_atom": 0}, {"order": "spins opposed in half of the Fe–Fe pairs at 5.37 Å and none at 5.71 Å (1.2 μB on Fe)", "energy_meV_per_magnetic_atom": 3.1}]}, "ground_state": {"method": "r²SCAN", "program": "dft", "energy_above_hull_meV_per_atom": 169}, "notes_on_the_results": {"notes": ["By their coarse meshes of k-points, the list's energies can be several meV off.", "Spins are opposed in all of the Fe–Fe pairs at 5.44 Å and in none at 5.68 Å. The spins form alternating (110) layers, 3.8 Å apart.", "This is the lowest state found from 11 collinear starts. The list's distances and energies, per Fe, are from rougher runs with fewer k-points, on the structure relaxed from parallel spins. With the two compared states relaxed and with the full k-points, this state lies 77 meV per Fe below the state whose large Fe spins are parallel. The list leaves out further states, from +11.0 up."]}}